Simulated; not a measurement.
{"material": "amorphous SiO₂/largely crystalline HfO₂ with an oxide layer of 50% Dy and 50% Li", "family": "dipole layers between amorphous silica and largely crystalline hafnia", "design": {"dopant": "Li", "codopant": "Dy", "share": 50}, "added_cations_1e14_per_cm2": {"Dy": 3.63, "Li": 3.63}, "method": "Learned potentials made this structure. NEP89 quenched the two films, and PET-MAD relaxed them, and then, with every mass set to 25 u, melted the middle of the stack at 5000 K, held it at 3200 K for 4.5 ps, cooled it to 1400 K in 9 ps and then to 100 K, and relaxed it. r²SCAN in our DFT code at 500 eV (PAW, Γ point, dipole correction) then relaxed it for up to 12 steps, towards 0.12 eV/Å. Atoms tagged 0 stayed where the potentials put them, and those tagged 2 moved as one body. The undoped stacks' and crystalline oxides' values were calculated beforehand in our DFT code, with the same PAW files. A threshold shift is the vacuum step of a blank, which is the same stack with a layer of HfO₂, less this stack's. The learned potential is poor for open 4f shells, so it melted Y in place of Dy, and only the DFT relaxation tells the two apart. There Dy is trivalent, with its 4f electrons held in the core, so their levels are left out of the gap.", "check_against_measurements": "This method missed its check: for six elements, differences between mean shifts were 0.32 V off, where 0.25 was allowed and predicting no change gives 0.44. That supports a large change's direction, and not its size. The other quantities are unchecked. Measured with Dy alone, in other stacks: about −0.25 V from a 1 nm cap, of which an unknown share reached the interface (Van Elshocht et al., Journal of Vacuum Science and Technology B 27, 209, 2009). No measured shift was compared for Li.", "limits": "There is no silicon channel, gate metal or fixed charge, and the layer was put at the interface by hand. The potentials have no explicit long-range electrostatics. PET-MAD's energies favour large dipoles more than r²SCAN's do, so it probably exaggerates differences between layers. The slab's free faces can set its gap. The melt's height is fixed by an assumed volume for each oxide, which the added thickness mostly repeats.", "note": "This is one small glass. Its step scatters from glass to glass by 0.6 to 1.2 V, depending on the layer, so only the mean of many is a prediction. A state's shares are as our DFT code divides it among the atoms, and another division would give other shares.", "caution": "Some of these results are doubtful; see the notes after them.", "zero_of_the_shifts": "The blank only adds HfO₂ to HfO₂, which should shift nothing, yet its vacuum step lies 0.26 ± 0.05 V from that of the stack with no layer, for an unknown cause. So the zero of these shifts is unsure by about that much, and those from the blank were mostly more negative than the measured ones.", "threshold_shift_of_all_cells_V": {"mean": -0.614, "standard_error": 0.071, "cells": 128, "mean_from_the_stack_with_no_layer": -0.349}, "r2SCAN": {"vacuum_step_hafnia_less_silica_eV": -0.713, "slab_gap_eV": 4.351, "highest_filled_state_shares": {"O": 0.95, "Si": 0.01, "Hf": 0.01, "Dy": 0.02, "Li": 0.01}, "lowest_empty_state_shares": {"O": 0.39, "Si": 0.0, "Hf": 0.61, "Dy": 0.0, "Li": 0.0}, "threshold_shift_V": -0.931, "largest_force_left_eV_per_angstrom": 0.081, "dopants": {"Dy": {"effective_coordination_number": 4.68, "oxygen_bond_angstrom": 2.235, "share_of_its_oxygens_on_Si": 0.5, "share_of_its_oxygens_on_Hf": 0.56}, "Li": {"effective_coordination_number": 3.3, "oxygen_bond_angstrom": 2.009, "share_of_its_oxygens_on_Si": 0.33, "share_of_its_oxygens_on_Hf": 0.75}}, "Si_O_Si_bridges": 42, "oxygens_on_one_Si": 11, "O_O_bonds": 0}, "structure_from_the_learned_potentials": {"cell_angstrom": [10.5, 10.5, 28.0], "elements": "O O O O O O Si Si Si O O O Si O Si Si Si Si O O O O O Si O O O Si O O Si O O O Si O O O Si O O Si O O O O O Si Si O Si O O O O O Si O O Si O Si O Si Si Si O O Si O O O O Hf Hf O Hf Hf O O Hf O O O Hf O O O O O O O Hf O Hf O O O O O Hf Hf O O O Hf Hf Hf O Hf O Hf O O O Hf O Hf O O O O O Hf O O O O O Hf O O Hf O Hf O O O Hf O O Hf Hf O O O Dy Dy O O O Dy Dy Li O O Li Li O Li", "tags": "1100110000001101000110000111010110110110110000010000101110000101010101111222211212222121212221212122212221121111211212122121111222121111111122121111111111111111", "positions_angstrom": [[10.208, 5.592, 12.57], [2.461, 4.237, 13.045], [2.245, 6.961, 5.897], [9.739, 0.756, 5.11], [10.38, 1.414, 10.743], [6.248, 9.623, 10.57], [4.377, 3.445, 6.678], [8.325, 4.834, 6.459], [2.793, 5.748, 6.825], [3.972, 4.904, 6.046], [1.731, 2.239, 8.748], [9.006, 8.667, 5.438], [7.427, 8.922, 11.486], [7.375, 7.352, 11.212], [6.05, 4.673, 8.686], [8.847, 2.062, 11.447], [5.438, 9.182, 6.514], [8.047, 7.608, 6.235], [8.058, 1.578, 6.881], [2.498, 1.872, 11.188], [3.18, 5.576, 10.711], [2.16, 9.079, 7.648], [0.265, 2.458, 6.687], [9.608, 6.411, 8.47], [4.755, 3.789, 8.238], [6.767, 3.653, 9.704], [0.646, 3.99, 17.049], [10.402, 10.079, 11.072], [3.973, 8.956, 5.839], [8.846, 3.741, 11.355], [6.451, 1.424, 6.759], [7.774, 1.517, 10.362], [7.779, 6.083, 13.726], [10.213, 9.863, 7.317], [10.079, 4.826, 11.152], [0.785, 3.882, 10.634], [1.187, 9.284, 5.24], [5.565, 5.958, 9.499], [3.882, 0.967, 11.23], [9.506, 5.06, 7.571], [9.607, 5.895, 10.015], [9.379, 6.129, 13.957], [5.422, 9.258, 8.158], [1.712, 4.614, 7.297], [3.032, 2.526, 6.564], [6.487, 8.022, 6.108], [5.645, 2.652, 6.047], [3.972, 6.476, 9.642], [9.346, 2.083, 6.021], [3.34, 6.514, 8.138], [2.411, 8.58, 6.112], [6.914, 4.845, 7.305], [7.244, 9.305, 13.037], [8.411, 7.38, 7.844], [0.67, 9.563, 9.75], [8.887, 9.58, 11.001], [1.291, 2.374, 10.304], [0.404, 7.352, 8.241], [8.251, 6.157, 5.522], [1.647, 2.975, 7.319], [6.047, 0.08, 5.955], [3.535, 5.221, 12.338], [5.942, 1.275, 8.292], [6.349, 2.008, 9.753], [10.173, 9.781, 5.696], [4.928, 9.328, 9.686], [8.738, 3.546, 5.537], [3.818, 10.476, 9.924], [0.667, 8.96, 8.261], [5.162, 1.929, 10.828], [0.73, 9.823, 12.391], [4.15, 7.978, 10.168], [5.662, 4.29, 19.199], [2.116, 4.499, 21.357], [9.113, 4.493, 21.364], [0.364, 0.357, 21.066], [0.369, 7.082, 22.459], [7.152, 8.061, 18.836], [4.933, 1.966, 17.595], [7.367, 5.608, 21.079], [8.98, 10.436, 17.308], [7.367, 0.359, 21.073], [5.618, 5.938, 22.89], [0.348, 3.079, 20.875], [3.865, 1.829, 22.458], [5.399, 7.033, 18.648], [2.114, 0.689, 22.876], [3.758, 9.945, 17.341], [5.612, 3.127, 22.843], [0.504, 9.333, 17.043], [2.124, 8.382, 22.822], [3.883, 8.331, 20.87], [0.36, 1.83, 22.458], [9.29, 4.099, 19.004], [3.874, 7.084, 22.458], [8.821, 1.585, 12.917], [9.12, 8.38, 22.836], [3.548, 6.673, 13.087], [2.12, 5.942, 22.882], [2.107, 3.129, 22.825], [5.619, 9.744, 21.354], [0.507, 8.189, 18.767], [9.116, 0.684, 22.883], [3.868, 0.359, 21.064], [5.624, 8.38, 22.833], [5.866, 5.484, 17.329], [5.748, 0.202, 17.238], [5.618, 4.493, 21.366], [3.114, 7.381, 17.05], [3.978, 3.218, 18.71], [2.101, 4.323, 19.236], [3.497, 7.122, 15.035], [5.61, 0.684, 22.881], [2.142, 5.658, 15.475], [0.081, 6.529, 17.688], [7.363, 1.83, 22.466], [7.319, 9.07, 17.151], [9.115, 9.743, 21.356], [2.145, 7.021, 19.206], [9.122, 5.937, 22.887], [3.873, 3.08, 20.877], [2.023, 9.58, 19.214], [3.871, 5.606, 21.074], [1.926, 0.377, 17.3], [9.711, 7.633, 14.436], [5.627, 9.543, 19.165], [7.52, 1.147, 17.764], [9.106, 3.127, 22.841], [7.361, 3.077, 20.88], [2.117, 9.748, 21.35], [8.933, 10.182, 15.35], [0.365, 5.605, 21.073], [3.755, 8.355, 18.7], [2.332, 1.911, 18.529], [0.516, 2.931, 18.78], [5.481, 6.786, 15.696], [9.111, 9.145, 19.101], [7.818, 6.482, 17.808], [2.037, 5.693, 17.594], [5.83, 10.185, 15.346], [0.363, 8.33, 20.873], [7.371, 7.084, 22.465], [9.145, 5.033, 17.179], [7.373, 8.328, 20.875], [3.911, 4.682, 17.303], [5.058, 4.696, 12.323], [7.25, 8.362, 14.95], [1.261, 3.832, 14.762], [1.533, 1.09, 15.52], [9.795, 4.999, 15.085], [2.639, 8.83, 14.574], [0.483, 9.554, 14.59], [6.928, 5.402, 11.824], [7.242, 2.925, 18.679], [10.414, 1.218, 17.998], [7.337, 4.226, 16.839], [2.792, 9.115, 12.607], [4.216, 10.35, 14.344], [3.931, 0.166, 12.578], [7.775, 0.482, 13.932]]}, "structure_after_r2SCAN": {"cell_angstrom": [10.5, 10.5, 28.0], "elements": "O O O O O O Si Si Si O O O Si O Si Si Si Si O O O O O Si O O O Si O O Si O O O Si O O O Si O O Si O O O O O Si Si O Si O O O O O Si O O Si O Si O Si Si Si O O Si O O O O Hf Hf O Hf Hf O O Hf O O O Hf O O O O O O O Hf O Hf O O O O O Hf Hf O O O Hf Hf Hf O Hf O Hf O O O Hf O Hf O O O O O Hf O O O O O Hf O O Hf O Hf O O O Hf O O Hf Hf O O O Dy Dy O O O Dy Dy Li O O Li Li O Li", "tags": "1100110000001101000110000111010110110110110000010000101110000101010101111222211212222121212221212122212221121111211212122121111222121111111122121111111111111111", "positions_angstrom": [[10.368, 5.618, 12.471], [2.666, 4.313, 12.975], [2.245, 6.961, 5.897], [9.739, 0.756, 5.11], [10.429, 1.419, 10.749], [6.286, 9.634, 10.557], [4.377, 3.445, 6.678], [8.325, 4.834, 6.459], [2.793, 5.748, 6.825], [3.972, 4.904, 6.046], [1.731, 2.239, 8.748], [9.006, 8.667, 5.438], [7.492, 8.915, 11.423], [7.458, 7.355, 11.094], [6.05, 4.673, 8.686], [8.87, 2.06, 11.386], [5.438, 9.182, 6.514], [8.047, 7.608, 6.235], [8.058, 1.578, 6.881], [2.55, 1.856, 11.191], [3.255, 5.583, 10.655], [2.16, 9.079, 7.648], [0.265, 2.458, 6.687], [9.608, 6.411, 8.47], [4.755, 3.789, 8.238], [6.782, 3.673, 9.702], [1.028, 4.235, 16.976], [10.433, 10.092, 11.05], [3.973, 8.956, 5.839], [8.944, 3.735, 11.316], [6.451, 1.424, 6.759], [7.851, 1.548, 10.233], [7.998, 6.04, 13.676], [10.213, 9.863, 7.317], [10.176, 4.81, 11.098], [0.881, 3.881, 10.594], [1.187, 9.284, 5.24], [5.603, 6.011, 9.418], [3.945, 0.971, 11.209], [9.506, 5.06, 7.571], [9.624, 5.873, 9.996], [9.592, 6.056, 13.885], [5.422, 9.258, 8.158], [1.712, 4.614, 7.297], [3.032, 2.526, 6.564], [6.487, 8.022, 6.108], [5.645, 2.652, 6.047], [4.025, 6.512, 9.607], [9.346, 2.083, 6.021], [3.34, 6.514, 8.138], [2.411, 8.58, 6.112], [6.914, 4.845, 7.305], [7.355, 9.233, 12.984], [8.411, 7.38, 7.844], [0.712, 9.581, 9.734], [8.92, 9.606, 10.914], [1.345, 2.358, 10.308], [0.404, 7.352, 8.241], [8.251, 6.157, 5.522], [1.647, 2.975, 7.319], [6.047, 0.08, 5.955], [3.687, 5.321, 12.263], [5.942, 1.275, 8.292], [6.386, 2.022, 9.729], [10.173, 9.781, 5.696], [4.958, 9.35, 9.685], [8.738, 3.546, 5.537], [3.863, 10.513, 9.884], [0.667, 8.96, 8.261], [5.221, 1.946, 10.823], [0.75, 9.819, 12.362], [4.169, 8.008, 10.167], [6.055, 4.518, 19.032], [2.53, 4.727, 21.184], [9.527, 4.721, 21.19], [0.778, 0.586, 20.893], [0.783, 7.311, 22.286], [7.543, 8.284, 18.664], [5.325, 2.187, 17.458], [7.781, 5.836, 20.906], [9.375, 10.644, 17.121], [7.781, 0.587, 20.899], [6.032, 6.167, 22.717], [0.762, 3.307, 20.702], [4.279, 2.058, 22.285], [5.804, 7.255, 18.479], [2.528, 0.918, 22.702], [4.162, 10.156, 17.15], [6.026, 3.355, 22.67], [0.949, 9.584, 16.84], [2.538, 8.611, 22.649], [4.297, 8.56, 20.697], [0.774, 2.059, 22.284], [9.688, 4.33, 18.883], [4.288, 7.313, 22.285], [8.724, 1.572, 12.833], [9.534, 8.608, 22.662], [3.699, 6.82, 12.931], [2.534, 6.171, 22.708], [2.521, 3.357, 22.652], [6.033, 9.972, 21.181], [0.928, 8.442, 18.593], [9.53, 0.913, 22.71], [4.282, 0.587, 20.891], [6.038, 8.609, 22.66], [6.246, 5.672, 17.195], [6.148, 0.437, 17.053], [6.032, 4.722, 21.193], [3.518, 7.578, 16.903], [4.367, 3.432, 18.559], [2.506, 4.54, 19.082], [3.844, 7.224, 14.92], [6.024, 0.912, 22.708], [2.506, 5.8, 15.376], [0.468, 6.781, 17.527], [7.777, 2.059, 22.292], [7.663, 9.308, 16.996], [9.529, 9.972, 21.183], [2.542, 7.258, 19.054], [9.536, 6.165, 22.714], [4.287, 3.308, 20.704], [2.44, 9.816, 19.04], [4.285, 5.835, 20.9], [2.361, 0.654, 17.118], [9.906, 7.563, 14.396], [6.03, 9.768, 18.997], [7.936, 1.38, 17.535], [9.52, 3.356, 22.668], [7.775, 3.306, 20.707], [2.531, 9.976, 21.177], [9.311, 10.224, 15.193], [0.779, 5.833, 20.9], [4.161, 8.584, 18.527], [2.727, 2.106, 18.452], [0.917, 3.121, 18.643], [5.842, 6.955, 15.528], [9.518, 9.374, 18.901], [8.2, 6.753, 17.533], [2.414, 5.904, 17.474], [6.22, 10.46, 15.164], [0.777, 8.558, 20.7], [7.785, 7.312, 22.292], [9.529, 5.244, 17.072], [7.787, 8.557, 20.702], [4.299, 4.882, 17.142], [5.216, 4.814, 12.252], [7.606, 8.383, 14.906], [1.666, 3.831, 14.784], [2.162, 1.706, 15.494], [10.099, 4.97, 14.99], [2.927, 8.91, 14.494], [0.71, 9.325, 14.488], [7.116, 5.414, 11.788], [7.639, 3.15, 18.478], [10.817, 1.445, 17.776], [7.73, 4.416, 16.757], [3.22, 8.882, 12.525], [4.474, 10.484, 14.292], [4.066, 0.128, 12.519], [7.695, 0.532, 13.906]]}, "notes_on_the_results": {"known_limit": "Where our DFT code holds a lanthanide's 4f shell in the core, it uses pslibrary's PAW files with an added f projector. That projector was set by agreement with VASP, so a repeat in VASP isn't wholly independent. "}, "run_times": ["melt and quench of 2 cells with the learned potential PET-MAD, 64 runs (160 atoms): 2,082 to 7,195 s each on 4 vCPUs (AMD EPYC, Intel Xeon).", "r²SCAN relaxation in our DFT code, 128 runs (160 atoms): 103 to 866 s each on 16 vCPUs (AMD EPYC, Intel Xeon).", "HSE06 single point in our DFT code, 4 runs (160 atoms): 633 to 886 s each on 16 vCPUs (AMD EPYC, Intel Xeon)."]}